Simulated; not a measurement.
{"formula": "Sc3GeSe2", "space_group": "Immm", "property": "phonon-limited electrical resistivity", "method": {"name": "Harmonic phonons and their coupling to the electrons by linear response in r²SCAN, without spin–orbit coupling, and then the Boltzmann equation, whose result our own script scales to the converged plasma energy", "program": "dft", "known_error": "In our tests it gave 0.35 to 1.6 times the measured resistivities of 37 compounds, and typically 0.85 times."}, "notes": ["The mesh of phonons stands for a supercell 12 Å wide. The electrons' smearing of 0.4 eV, with which the phonons were calculated, can hide a weak charge-density wave. For the sums over the Fermi surface, the phonons and their coupling were interpolated onto a much denser mesh.", "The resistivity that is given without an axis is the inverse of the conductivity's mean over directions, the mean free path is a mean too, and the plasma energy a root mean square.", "In our tests on 20 superconductors, λ in r²SCAN was typically 1.5 times the value inferred from experiment."], "caution": "Some of these results are doubtful; see the notes after them.", "values": {"resistivity_300K_microohm_cm": 20, "resistivity_by_axis_300K_microohm_cm": {"a": 21, "b": 18, "c": 20}, "resistivity_rise_300K_percent_per_K": 0.38, "resistivity_77K_microohm_cm": 2.3, "resistivity_of_8nm_wire_along_best_of_three_axes_300K_microohm_cm": 30, "current_weighted_mean_free_path_300K_nm": 10, "drude_lifetime_300K_fs": 16, "electronic_thermal_conductivity_by_wiedemann_franz_300K_W_per_m_K": 37, "plasma_energy_eV": 3.9, "plasma_energy_by_axis_eV": {"a": 3.8, "b": 4.2, "c": 3.8}, "root_mean_square_fermi_speed_1e6_m_per_s": 0.63, "states_of_both_spins_at_fermi_level_per_eV_per_atom": 0.31, "electron_phonon_coupling_lambda": 0.22, "transport_electron_phonon_coupling": 0.28, "phonon_energy_below_which_half_of_the_transport_coupling_lies_meV": 24, "phonon_energy_below_which_half_of_the_resistivity_at_77K_lies_meV": 20}, "structure": {"cell": {"a": 3.876, "b": 5.466, "c": 11.701}, "sites": [["Sc", "2a", 0, 0, 0], ["Sc", "4i", 0, 0, 0.3427], ["Ge", "2d", 0.5, 0, 0.5], ["Se", "4j", 0.5, 0, 0.169]], "relaxed_in": "r²SCAN", "starting_structure": "a calculated one from the Open Quantum Materials Database"}, "ground_state": {"method": "r²SCAN", "program": "dft", "energy_above_hull_meV_per_atom": 0, "magnetic_order": "none"}, "notes_on_the_results": {"notes": ["In μΩ cm, the resistivity is 1207 times the transport coupling, λ_tr, over the square of the plasma energy in eV, times 0.93 for how fully 300 K excites the phonons, and times 0.98 for the rest: the current favours the states that scatter least, and the bands change within kT of the Fermi level. The rise with temperature and the value at 77 K are by Ziman's formula, which at 77 K lay 10 to 80% above the full Boltzmann equation in our tests.", "The wire is a square one along b, the best of three directions at right angles, whose walls scatter every electron diffusely. Wires in other directions may differ: in our two tests on cubic metals, they gave up to 7% more in NiAl, and about twice as much in ReO₃.", "The mean free path isn't scaled to the converged plasma energy, and its convergence with the mesh for the Fermi surface wasn't checked. With an eighth of the points on the mesh for the Fermi surface, the resistivity comes out 2% lower, and changes by up to 2% along single directions, and the wire's differs by 1%. The full mesh's density of states is within 3% of the converged one. The phonons' own mesh wasn't refined. The phonons were calculated directly at none of the wavevectors that would double the primitive cell, so an instability there could be missed."]}, "run_times": {"this_property": ["r²SCAN single point, 2 runs (6 atoms): 3 s (72 k-points) and 15 s (960 k-points) on 4 vCPUs (Intel Xeon 6975P-C).", "r²SCAN relaxation (6 atoms, 320 k-points, 2 steps): 7 s on 4 vCPUs (Intel Xeon 6975P-C).", "r²SCAN DFPT electron–phonon coupling with its ground state, Boltzmann resistivity and Eliashberg equations (6 atoms, 243 k-points, 9-point q-mesh, 4,608-point fine k- and q-mesh): 20 min on 60 vCPUs (Intel Xeon).", "Together these used 20 vCPU-hours."]}}